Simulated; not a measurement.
{"formula": "YVRu2", "space_group": "P4/mmm", "property": "magnetic ground state among collinear orders", "method": {"name": "r²SCAN", "program": "dft", "known_error": "On metals of V to Ni other than oxides and halides in our tests, it told rightly whether a magnet has a net moment or is an antiferromagnet in 82 of 96, made strong magnets' net moments 14% too large on average, and gave moments to 13 of 22 that have no magnetic order. Its competing phases and elements may have used any of our builds. Put on one zero, their energies agreed within 0.13 meV per atom in nine of ten, but about one magnetic run in fifty ended in another state."}, "notes": ["The moments are spins alone, and a site's is that within a sphere whose radius is about 0.4 of its atom's shortest bond.", "The polarisation is averaged over about 0.1 eV.", "Moments that are too large can reverse the polarisation's sign, as they do in iron.", "In our tests r²SCAN made most magnetic metals' net moments too large, a few by over half. A weak moment can be several times too large, and even a large one may not be real."], "caution": "Some of these results are doubtful; see the notes after them.", "values": {"magnetic_order": "ferromagnetic", "kind_of_order_is_decided_in_this_method": false, "net_moment_μB_per_formula_unit": 0.24, "magnetisation_T": 0.043, "site_moments_μB": {"V": 0.2}, "spin_polarisation_at_fermi_level_percent": 48, "list_of_orders": [{"order": "parallel spins", "energy_meV_per_magnetic_atom": 0}, {"order": "no moments", "energy_meV_per_magnetic_atom": 2.7}]}, "structure": {"cell": {"a": 3.105, "c": 6.78}, "sites": [["Y", "1a", 0, 0, 0], ["V", "1b", 0, 0, 0.5], ["Ru", "2h", 0.5, 0.5, 0.2949]], "relaxed_in": "r²SCAN", "starting_structure": "a calculated one from the Alexandria database"}, "ground_state": {"method": "r²SCAN", "program": "dft", "energy_above_hull_meV_per_atom": 84}, "notes_on_the_results": {"notes": ["By their coarse meshes of k-points, the list's energies can be several meV off.", "The magnetic order is undecided, since the lowest states are too close to rank with confidence. The values are for one of them. DFT often gives a metal weak moments that the real one lacks, so this one's may not be real.", "This is the lowest state found from seven collinear starts. The list's distances and energies, per V, are from rougher runs with fewer k-points, on the structure relaxed from parallel spins. With the two compared states relaxed and with the full k-points, the best other state lies 3.0 meV per V higher."]}}